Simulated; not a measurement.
{"property": "XPS core-level shifts at a defect", "host": "diamond", "formula": "C", "space_group": "Fd-3m", "defect": "Mg on a site of C", "symbol": "Mg_C(-2)", "charge": -2, "series": ["Core-level shifts of the host's atoms around a guest on a site of C in diamond"], "method": "Every value is calculated by DFT, and not measured, in the plane-wave PAW program VASP 6.6.1. The cell has 216 sites, on a lattice from r²SCAN in our DFT code, with one mean-value k-point, a cutoff of 410 eV and the PAW files C and Mg_GW. The start is the lowest state of this charge in an earlier search of many sites, shapes and spins, in r²SCAN and HSE06. Its relaxation is in the meta-GGA r²SCAN, as a closed shell. That state's bonds, charges and core levels are used to choose at most three atoms, within 5.5 Å of the defect. On that structure, r²SCAN, the screened hybrid HSE06 and the GGA PBEsol give each one's binding energy as the difference of two total energies (ΔSCF), without and with a whole core hole. Its electron leaves the cell, the valence electrons relax, and the atoms and the other core electrons are held. The hole has no spin, and there is no spin–orbit coupling. Such an energy holds a constant of the PAW file, so only its shift is given, from a reference in the same supercell. Our own code aligns each cell with the perfect one by its far atoms' core levels, and takes out the potential of a charged defect's images, as Kumagai and Oba's point charges (Phys. Rev. B 89, 195205) in the crystal's calculated static permittivity. The warm-ups start from neutral atoms' density, which in a charged cell draws a harmless warning from VASP's mixer (BRMIX).", "definitions": "A positive shift is to a higher binding energy. It's that between two peaks of one sample, with one Fermi level, in the limit of few defects. A defect that moves the Fermi level also moves all the peaks together, which isn't counted. A charged defect's own potential is counted, with no screening by free carriers or by a nearby defect of the other sign. The initial-state part is from the Kohn–Sham core level in the ground state, and the screening part is the rest, which is negative where the electrons screen the hole better than at the reference. The final state is the one that an SCF with a closed shell reached, and there are no satellites, widths or intensities. Few atoms lie beside a dilute defect, so a shift doesn't show that its peak could be seen. A small v is a vacancy.", "lab_check": "This method missed its lab check, whose mark was a mean miss of 25%. On 36 shifts of a host's atom with one or two known bonds changed, r²SCAN's mean miss was 0.63 eV, or 56% of the measured shifts' mean size (59% in HSE06 and 52% in PBEsol). Of the 34 that were measured at 0.3 eV or more, it gave 33 the right sign and 1 almost no shift, but it gave the smaller shift of Si–H in silicon the wrong sign. All are lines of O, C, Si, Ge or As, so no metal's line was checked, and none was measured at a lone defect in a bulk crystal. They are of the same bond at a surface, at an interface or in a film, where its strain, screening and charge differ. Our shift was too large in 13 of the 14 where our defect was charged (mostly O–H), and too small in 15 of the 22 where it was neutral. On 6 shifts between two forms of a guest, mostly in heavily doped or implanted samples, r²SCAN's mean miss was 2.55 eV (89%), with every sign right. Most of that miss is from two shifts in SiO₂ between forms of opposite charge, which it made about 2.5 times too large.", "known_error": "In our tests in r²SCAN, a cell about twice as large moved 35 shifts at 16 charged defects by a mean 0.02 eV (1.5% of their mean size) and at most 0.08, and 12 shifts at 6 neutral ones by a mean 0.04 eV (6%) and at most 0.15, at a deep defect in silicon. A cutoff of 600 eV with harder PAW files for the light elements moved 20 shifts by a mean 0.01 eV (0.7%). Like atoms' core levels in the perfect cells differ by up to 0.04 eV, and mostly by under 0.01, so a shift of under 0.1 eV means little. Searching 61 defects again, with three times the random moves, found a lower state at 7 of their 183 stable charges (4%).", "notes": ["A list of an atom's neighbours stops at twelve or fourteen, and may skip mere contacts, so more atoms can lie within its range of lengths.", "Mg's own line isn't given, as this defect is the reference for Mg's other forms in this crystal.", "With one k-point, atoms that should be alike beside a deep defect in silicon can differ in their places and shifts, and the most shifted of them is the one given. This host has shown the same error."], "lines": [{"line": "C 1s", "atom": "C3", "which": "the C whose bonds the defect changes most, or one of several such, which is on or near a site of its own, 1.8 Å from the nearest part of the defect", "neighbours_in_r²SCAN": "3 C at 1.48 Å and 1 Mg at 1.83 Å", "against": "the line of C in the perfect crystal", "shift_eV": {"r²SCAN": -4.72, "HSE06": -4.86, "PBEsol": -4.6}, "agreement_between_methods": "The three methods agree on the sign. They span 0.26 eV, or 6% of their mean size.", "parts_in_r²SCAN_eV": {"initial_state": -4.83, "screening": 0.11}, "alignment_and_images_included_in_r²SCAN_eV": -1.2, "reference_sites_in_r²SCAN": [{"neighbours": "4 C at 1.54 Å"}]}], "structure_in_r²SCAN": {"shape": "One Mg lies on a 4-fold site of C, with 12 C at 1.83 to 2.56 Å.", "largest_force_eV_per_Å": 0.02, "nearest_and_most_shifted_atoms": {"columns": "atom, x, y and z (Å from the defect's middle), and initial-state shift (eV; C 1s) from its own site in the perfect crystal, or for one of the defect's own atoms from its reference", "rows": ["Mg1 0.000 0.000 0.000 –", "C2 1.056 -1.056 1.060 -4.83", "C3 1.056 1.060 -1.056 -4.83", "C4 -1.060 -1.056 -1.056 -4.83", "C5 -1.058 1.058 1.058 -4.80", "C6 -0.032 -1.808 -1.808 -1.68", "C7 1.808 -1.808 0.032 -1.68", "C8 1.808 0.032 -1.808 -1.68", "C9 1.808 -0.029 1.811 -1.68", "C10 0.029 -1.808 1.811 -1.68", "C11 -1.811 -1.808 -0.029 -1.68", "C12 1.808 1.811 -0.029 -1.68", "C13 -1.811 -0.029 -1.808 -1.68", "C14 0.029 1.811 -1.808 -1.68", "C15 -0.031 1.810 1.810 -1.67", "C16 -1.810 0.032 1.810 -1.67"]}, "primitive_cell_Å": ["0.0000 1.7799 -1.7799", "-1.7799 -1.7799 0.0000", "0.0000 1.7799 1.7799"], "supercell_matrix": [[-3, 0, 3], [-3, 0, -3], [-3, -6, -3]], "nearest_image_Å": 10.7}, "run_times": ["r²SCAN relaxation in VASP, with core levels and a triplet's single point (216 atoms): 443 s on 16 vCPUs (AMD EPYC).", "r²SCAN relaxation of the perfect cell in VASP, with core levels and Bader charges (216 atoms): 156 s on 16 vCPUs (AMD EPYC).", "r²SCAN single point in VASP, and its Bader charges in critic2 (216 atoms): 141 s on 16 vCPUs (AMD EPYC).", "r²SCAN single points without a core hole and with each, in VASP, from a semilocal warm-up, 2 runs (216 atoms): 201 to 234 s each on 16 vCPUs (AMD EPYC).", "HSE06 single point without a core hole, in VASP, from a semilocal warm-up, 2 runs (216 atoms): 373 to 385 s each on 16 vCPUs (AMD EPYC).", "HSE06 single point with a core hole, in VASP, from a semilocal warm-up, 2 runs (216 atoms): 319 to 454 s each on 16 vCPUs (AMD EPYC, Intel Xeon).", "PBEsol single points without a core hole and with each, in VASP, from a semilocal warm-up, 2 runs (216 atoms): 145 to 156 s each on 16 vCPUs (AMD EPYC).", "PBEsol single point without a core hole, in VASP, from a semilocal warm-up (216 atoms): 80 s on 16 vCPUs (AMD EPYC)."]}